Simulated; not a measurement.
{"material": "amorphous SiO₂/largely crystalline HfO₂ with an oxide layer of 50% Ga and 50% Mo", "family": "dipole layers between amorphous silica and largely crystalline hafnia", "design": {"dopant": "Ga", "codopant": "Mo", "share": 50}, "added_cations_1e14_per_cm2": {"Ga": 3.63, "Mo": 3.63}, "method": "Learned potentials made this structure. NEP89 quenched the two films, and PET-MAD relaxed them, and then, with every mass set to 25 u, melted the middle of the stack at 5000 K, held it at 3200 K for 4.5 ps, cooled it to 1400 K in 9 ps and then to 100 K, and relaxed it. r²SCAN at 500 eV (PAW, Γ point, dipole correction) then relaxed it for up to 12 steps, towards 0.12 eV/Å. Atoms tagged 0 stayed where the potentials put them, and those tagged 2 moved as one body. The undoped stacks' and crystalline oxides' values were calculated beforehand in the DFT code, with the same PAW files. A threshold shift is the vacuum step of a blank, which is the same stack with a layer of HfO₂, less this stack's.", "check_against_measurements": "This method missed its check: for six elements, differences between mean shifts were 0.32 V off, where 0.25 was allowed and predicting no change gives 0.44. That supports a large change's direction, and not its size. The other quantities are unchecked. No measured shift was compared for Ga. No measured shift was compared for Mo.", "limits": "There is no silicon channel, gate metal or fixed charge, and the layer was put at the interface by hand. The potentials have no explicit long-range electrostatics. PET-MAD's energies favour large dipoles more than r²SCAN's do, so it probably exaggerates differences between layers. The slab's free faces can set its gap. The melt's height is fixed by an assumed volume for each oxide, which the added thickness mostly repeats.", "note": "This is one small glass. Its step scatters from glass to glass by 0.6 to 1.2 V, depending on the layer, so only the mean of many is a prediction. A state's shares are as the DFT code divides it among the atoms, and another division would give other shares.", "zero_of_the_shifts": "The blank only adds HfO₂ to HfO₂, which should shift nothing, yet its vacuum step lies 0.26 ± 0.05 V from that of the stack with no layer, for an unknown cause. So the zero of these shifts is unsure by about that much, and those from the blank were mostly more negative than the measured ones.", "threshold_shift_of_all_cells_V": {"mean": -0.004, "standard_error": 0.075, "cells": 128, "mean_from_the_stack_with_no_layer": 0.261}, "r2SCAN": {"vacuum_step_hafnia_less_silica_eV": -1.017, "slab_gap_eV": 2.252, "highest_filled_state_shares": {"O": 0.95, "Si": 0.0, "Hf": 0.05, "Ga": 0.0, "Mo": 0.0}, "lowest_empty_state_shares": {"O": 0.38, "Si": 0.0, "Hf": 0.03, "Ga": 0.02, "Mo": 0.57}, "threshold_shift_V": -0.278, "largest_force_left_eV_per_angstrom": 0.11, "dopants": {"Ga": {"effective_coordination_number": 3.65, "oxygen_bond_angstrom": 1.814, "share_of_its_oxygens_on_Si": 0.57, "share_of_its_oxygens_on_Hf": 0.21}, "Mo": {"effective_coordination_number": 4.12, "oxygen_bond_angstrom": 1.798, "share_of_its_oxygens_on_Si": 0.06, "share_of_its_oxygens_on_Hf": 0.67}}, "Si_O_Si_bridges": 41, "oxygens_on_one_Si": 14, "O_O_bonds": 0}, "structure_from_the_learned_potentials": {"cell_angstrom": [10.5, 10.5, 30.0], "elements": "O O Si O O O O Si O O O Si O O O Si O Si Si O O O O O O O Si O Si Si O O O Si O O Si O Si O Si O O O O Si O O Si O Si O O O O Si O O Si O O Si Si O O Si Si O Si Si O O O O Hf O O O O O O O O O Hf Hf O Hf Hf O O Hf O Hf O O O Hf O Hf Hf O O O O O O Hf Hf O O O Hf Hf O O Hf O Hf O O Hf O O O Hf O O O O Hf Hf O Hf O O O Hf O O O O Hf Hf O O Ga Mo O O Ga Mo O O O O O O Mo O Mo O O Ga O O O Ga O O", "tags": "10001001100001100100101100100110101011111001100111110011100001001111001122121112221222121112211211212121222122111212121122221221111222112111212111111111111111111111111111", "positions_angstrom": [[6.766, 8.264, 10.5], [10.329, 9.98, 5.612], [3.38, 1.358, 6.315], [6.757, 5.049, 8.509], [0.796, 9.242, 10.029], [6.169, 8.656, 5.812], [4.841, 9.188, 7.994], [5.024, 2.505, 15.856], [2.482, 2.163, 13.289], [3.032, 5.545, 5.387], [8.821, 7.913, 5.688], [7.364, 7.682, 6.356], [7.902, 3.769, 6.54], [9.137, 7.326, 9.891], [1.266, 1.203, 10.682], [0.332, 0.782, 6.431], [10.494, 8.426, 7.72], [3.933, 2.709, 12.879], [10.331, 9.633, 8.81], [9.469, 2.91, 8.536], [8.921, 4.749, 10.283], [4.723, 3.605, 9.136], [5.635, 5.871, 10.673], [4.523, 1.895, 11.585], [10.488, 4.592, 6.832], [1.016, 7.548, 5.422], [10.104, 3.77, 9.824], [3.54, 8.05, 6.05], [9.413, 3.357, 6.976], [3.266, 5.449, 13.086], [3.885, 4.216, 12.25], [0.295, 0.471, 8.034], [0.279, 3.487, 11.448], [10.304, 8.426, 6.09], [0.036, 6.147, 11.805], [1.853, 0.997, 5.995], [2.738, 7.791, 15.937], [5.862, 3.562, 16.754], [1.913, 10.235, 10.648], [9.665, 4.367, 13.562], [0.351, 4.774, 12.61], [9.912, 2.078, 6.108], [6.963, 6.157, 6.052], [6.559, 3.296, 10.624], [0.88, 4.608, 9.303], [3.625, 4.202, 6.153], [1.872, 6.428, 7.553], [3.64, 2.199, 16.663], [7.958, 8.335, 9.392], [3.252, 10.14, 9.77], [5.92, 4.568, 9.769], [5.54, 0.969, 9.411], [3.558, 1.579, 7.922], [3.666, 2.724, 5.464], [10.175, 1.298, 13.448], [4.305, 0.184, 8.702], [2.197, 9.788, 12.171], [4.324, 0.111, 5.848], [2.386, 6.914, 6.069], [5.187, 4.408, 6.521], [7.48, 7.823, 7.955], [6.436, 7.011, 11.513], [4.714, 9.126, 6.393], [2.556, 3.998, 7.377], [7.882, 6.402, 11.99], [9.126, 6.189, 11.0], [5.267, 2.364, 10.204], [4.362, 7.912, 15.715], [6.7, 4.818, 6.898], [1.29, 4.928, 7.788], [5.969, 9.565, 17.535], [8.757, 9.746, 9.262], [6.302, 5.745, 24.548], [1.052, 8.499, 22.788], [9.836, 8.59, 19.373], [1.043, 5.771, 22.597], [9.985, 9.904, 20.9], [8.142, 9.868, 19.159], [8.758, 10.383, 15.44], [4.555, 8.5, 22.776], [4.554, 0.525, 22.591], [6.302, 0.494, 24.544], [9.836, 7.188, 20.791], [2.799, 5.746, 24.542], [9.804, 9.618, 23.086], [8.05, 1.782, 24.181], [2.766, 4.607, 20.967], [8.05, 7.03, 24.178], [4.507, 6.154, 20.51], [2.765, 9.816, 20.932], [1.38, 4.664, 18.79], [4.552, 1.783, 24.175], [4.55, 3.249, 22.786], [4.371, 0.71, 20.482], [6.326, 7.126, 20.775], [9.801, 8.183, 24.613], [4.54, 7.745, 19.087], [6.374, 8.604, 19.363], [6.299, 8.186, 24.6], [0.954, 5.845, 20.501], [4.551, 7.035, 24.17], [6.508, 7.066, 16.934], [6.299, 2.936, 24.61], [4.767, 2.35, 19.361], [1.047, 3.246, 22.785], [9.798, 5.741, 24.548], [8.057, 8.495, 22.788], [6.123, 3.766, 18.756], [9.797, 4.365, 23.078], [9.798, 2.934, 24.606], [0.861, 7.209, 18.762], [9.834, 5.374, 16.628], [2.91, 3.357, 19.358], [2.798, 4.367, 23.078], [0.978, 9.863, 18.916], [2.805, 8.185, 24.599], [5.782, 6.816, 14.805], [9.805, 0.493, 24.557], [8.088, 5.862, 20.532], [8.082, 7.385, 19.052], [2.799, 2.935, 24.605], [2.804, 9.618, 23.074], [8.057, 0.52, 22.6], [4.552, 5.77, 22.593], [1.753, 1.833, 18.627], [1.05, 1.782, 24.177], [2.806, 0.494, 24.542], [2.34, 6.305, 16.423], [6.369, 4.591, 20.778], [5.958, 9.933, 20.764], [2.501, 0.587, 17.187], [6.301, 4.367, 23.08], [8.048, 3.242, 22.786], [1.048, 7.032, 24.177], [7.324, 2.211, 19.506], [6.466, 8.915, 14.798], [8.049, 5.77, 22.596], [2.663, 8.568, 19.184], [2.761, 1.96, 20.904], [7.799, 5.055, 18.496], [1.047, 0.524, 22.596], [3.83, 10.376, 15.573], [6.308, 9.618, 23.075], [1.151, 0.743, 20.465], [7.648, 5.719, 15.359], [4.418, 4.869, 18.932], [0.959, 5.818, 17.423], [9.791, 1.187, 15.216], [1.726, 4.929, 13.419], [9.996, 1.948, 20.45], [9.02, 4.474, 15.196], [8.722, 1.145, 19.46], [5.734, 7.355, 12.894], [2.405, 8.866, 17.111], [3.065, 6.783, 12.193], [3.724, 10.376, 18.732], [0.865, 0.844, 15.998], [9.753, 4.686, 20.908], [8.163, 6.501, 17.172], [1.9, 8.191, 14.618], [5.518, 9.926, 15.882], [4.824, 2.761, 14.253], [8.915, 2.715, 15.661], [1.016, 1.859, 12.319], [9.2, 7.885, 17.008], [6.064, 1.172, 15.801], [4.234, 5.653, 14.371], [2.375, 8.23, 12.927], [2.659, 7.096, 20.625], [9.373, 1.355, 17.916]]}, "structure_after_r2SCAN": {"cell_angstrom": [10.5, 10.5, 30.0], "elements": "O O Si O O O O Si O O O Si O O O Si O Si Si O O O O O O O Si O Si Si O O O Si O O Si O Si O Si O O O O Si O O Si O Si O O O O Si O O Si O O Si Si O O Si Si O Si Si O O O O Hf O O O O O O O O O Hf Hf O Hf Hf O O Hf O Hf O O O Hf O Hf Hf O O O O O O Hf Hf O O O Hf Hf O O Hf O Hf O O Hf O O O Hf O O O O Hf Hf O Hf O O O Hf O O O O Hf Hf O O Ga Mo O O Ga Mo O O O O O O Mo O Mo O O Ga O O O Ga O O", "tags": "10001001100001100100101100100110101011111001100111110011100001001111001122121112221222121112211211212121222122111212121122221221111222112111212111111111111111111111111111", "positions_angstrom": [[6.669, 8.332, 10.443], [10.329, 9.98, 5.612], [3.38, 1.358, 6.315], [6.757, 5.049, 8.509], [0.777, 9.255, 10.043], [6.169, 8.656, 5.812], [4.841, 9.188, 7.994], [4.466, 2.591, 15.817], [2.236, 2.158, 13.192], [3.032, 5.545, 5.387], [8.821, 7.913, 5.688], [7.364, 7.682, 6.356], [7.902, 3.769, 6.54], [9.076, 7.423, 9.944], [1.236, 1.236, 10.598], [0.332, 0.782, 6.431], [10.494, 8.426, 7.72], [3.666, 2.766, 12.797], [10.331, 9.633, 8.81], [9.469, 2.91, 8.536], [8.842, 4.838, 10.165], [4.723, 3.605, 9.136], [5.485, 5.928, 10.552], [4.394, 1.961, 11.568], [10.488, 4.592, 6.832], [1.016, 7.548, 5.422], [10.034, 3.83, 9.799], [3.54, 8.05, 6.05], [9.413, 3.357, 6.976], [2.908, 5.45, 13.008], [3.558, 4.257, 12.135], [0.295, 0.471, 8.034], [0.048, 3.504, 11.432], [10.304, 8.426, 6.09], [-0.184, 6.152, 11.864], [1.853, 0.997, 5.995], [2.029, 7.91, 15.804], [5.257, 3.627, 16.765], [1.897, 10.271, 10.633], [9.356, 4.389, 13.589], [0.055, 4.757, 12.647], [9.912, 2.078, 6.108], [6.963, 6.157, 6.052], [6.492, 3.353, 10.686], [0.856, 4.618, 9.306], [3.625, 4.202, 6.153], [1.872, 6.428, 7.553], [3.004, 2.328, 16.496], [7.906, 8.402, 9.384], [3.227, 10.142, 9.749], [5.881, 4.592, 9.754], [5.514, 0.986, 9.455], [3.558, 1.579, 7.922], [3.666, 2.724, 5.464], [9.825, 1.319, 13.176], [4.302, 0.191, 8.709], [2.165, 9.838, 12.16], [4.324, 0.111, 5.848], [2.386, 6.914, 6.069], [5.187, 4.408, 6.521], [7.48, 7.823, 7.955], [6.258, 7.066, 11.419], [4.714, 9.126, 6.393], [2.556, 3.998, 7.377], [7.675, 6.406, 11.909], [8.968, 6.231, 10.98], [5.22, 2.396, 10.231], [3.642, 8.019, 15.467], [6.7, 4.818, 6.898], [1.29, 4.928, 7.788], [5.096, 9.512, 17.413], [8.743, 9.79, 9.227], [5.406, 5.949, 24.448], [0.156, 8.703, 22.687], [8.956, 8.757, 19.175], [0.148, 5.975, 22.496], [9.024, 10.189, 20.699], [7.242, 9.989, 19.046], [8.221, 10.4, 15.025], [3.66, 8.704, 22.676], [3.659, 0.729, 22.491], [5.407, 0.698, 24.443], [8.988, 7.412, 20.634], [1.904, 5.95, 24.442], [8.909, 9.822, 22.985], [7.155, 1.986, 24.08], [1.9, 4.8, 20.872], [7.155, 7.234, 24.078], [3.638, 6.316, 20.404], [1.9, 10.002, 20.821], [0.552, 4.824, 18.699], [3.656, 1.987, 24.074], [3.655, 3.453, 22.685], [3.51, 0.871, 20.396], [5.455, 7.302, 20.718], [8.906, 8.387, 24.512], [3.691, 7.866, 18.992], [5.519, 8.761, 19.308], [5.404, 8.39, 24.499], [0.1, 6.031, 20.392], [3.656, 7.239, 24.069], [5.768, 7.054, 16.751], [5.404, 3.14, 24.509], [3.909, 2.49, 19.264], [0.152, 3.45, 22.684], [8.903, 5.945, 24.448], [7.162, 8.699, 22.687], [5.317, 3.855, 18.772], [8.901, 4.569, 22.978], [8.903, 3.138, 24.505], [0.045, 7.36, 18.623], [9.082, 5.421, 16.577], [2.07, 3.529, 19.274], [1.903, 4.571, 22.978], [0.142, 9.981, 18.826], [1.91, 8.389, 24.499], [5.24, 6.954, 14.676], [8.91, 0.697, 24.457], [7.229, 6.063, 20.45], [7.18, 7.505, 18.93], [1.904, 3.139, 24.505], [1.909, 9.822, 22.974], [7.162, 0.724, 22.5], [3.657, 5.974, 22.492], [0.995, 1.977, 18.465], [0.154, 1.986, 24.077], [1.911, 0.698, 24.441], [1.627, 6.437, 16.34], [5.508, 4.78, 20.698], [5.086, 10.106, 20.695], [1.829, 0.766, 17.032], [5.406, 4.571, 22.979], [7.153, 3.446, 22.685], [0.153, 7.236, 24.076], [6.435, 2.313, 19.634], [5.769, 9.069, 14.661], [7.154, 5.974, 22.496], [1.825, 8.724, 19.067], [1.89, 2.144, 20.801], [7.037, 5.163, 18.439], [0.152, 0.728, 22.496], [3.098, 10.512, 15.417], [5.413, 9.822, 22.974], [0.298, 0.924, 20.328], [7.026, 5.774, 15.211], [3.603, 4.992, 18.849], [0.211, 5.98, 17.313], [9.196, 1.254, 14.876], [1.432, 4.863, 13.438], [9.187, 2.166, 20.377], [8.386, 4.522, 15.069], [7.867, 1.264, 19.518], [5.462, 7.378, 12.748], [1.683, 9.011, 16.961], [2.688, 6.807, 12.165], [2.921, 10.525, 18.632], [0.137, 1.032, 15.9], [8.888, 4.902, 20.82], [7.412, 6.51, 17.1], [1.177, 8.232, 14.46], [4.761, 9.991, 15.769], [4.478, 2.874, 14.207], [8.216, 2.713, 15.336], [0.791, 1.85, 12.211], [8.427, 7.935, 16.987], [5.409, 1.202, 15.848], [3.836, 5.657, 14.305], [1.976, 8.251, 12.886], [1.79, 7.284, 20.529], [8.432, 1.516, 17.953]]}, "run_times": ["melt and quench of 2 cells with the learned potential PET-MAD, 64 runs (170 atoms): 2,516 to 6,238 s each on 4 vCPUs (AMD EPYC, Intel Xeon).", "r²SCAN relaxation, 128 runs (170 atoms): 104 to 777 s each on 16 vCPUs (AMD EPYC, Intel Xeon).", "HSE06 single point, 4 runs (170 atoms): 717 to 987 s each on 16 vCPUs (AMD EPYC, Intel Xeon)."]}